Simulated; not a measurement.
{"formula": "ZnInGaO4", "crystal": "ordered InGaZnO4", "space_group": "R3m", "property": "how much a point defect lowers the lattice thermal conductivity", "of": {"defect": "Ce on Zn's site", "site": "3a (0, 0, -0.0004)", "charge": 2, "unpaired_electrons": 0, "guest's_distance_from_that_site_in_r²SCAN_Å": 0.05, "masses_amu": {"Ce": 140.1, "Zn": 65.4}, "1e20_per_cm3_as_percent_of_the_atoms": 0.12}, "series": ["Defects on Zn's site in ordered InGaZnO4, at a charge of +2, as scatterers of heat", "Ce on Zn's site in ordered InGaZnO4, at each charge, as a scatterer of heat", "Ce on Zn's site in different crystals, at a charge of +2, as a scatterer of heat"], "method": {"programs": "VASP 6.6.1 for the forces, phono3py 4.13 for three-phonon scattering and the Boltzmann equation, FourPhonon 1.3 for four-phonon scattering, and our own scripts for the sum over the three lowest branches, isotope scattering (by Tamura's formula), relaxations, force constants and T-matrix", "steps": ["The defect's spin and starting structure were taken from a separate search of ours in VASP, among several structures.", "It was relaxed in r²SCAN in supercells of 63 and 175 sites, and from r²SCAN's structure in HSE06 and in PBEsol in 63, each at that method's own lattice constants, in a uniform background charge. Its distances and stretching constants are given for the large supercell in r²SCAN, and for the small one in the other two.", "In each of those, force constants were calculated for the guest and its first neighbours, and for any far-moved or spin-bearing atoms and their neighbours, by moves of ±0.02 Å, with symmetry used for equivalent atoms. In r²SCAN's small supercell that was done for the nearest 15 atoms, out to about the second neighbours, and every method takes the outer ones' part from there. HSE06 and PBEsol take the change from the small supercell to the large one from r²SCAN. Further out, to about 9 Å, the change in the force constants comes from the defect's strain and the pure crystal's third-order constants.", "Each phonon's rate of scattering is the T-matrix's, which holds to all orders for one defect in an endless crystal (after Mingo and others, 2010). It's averaged over the defect's orientations, multiplied by the concentration, and added to the phonon's other rates. A rate that is given for a frequency is a weighted mean over the phonons within about 12% of it, each scaled to it as the fourth power (or within about 20% and as the square, for the pure crystal's). So near a sharp resonance it can be far from the rate at that very frequency. Mass and bonds interfere, so their separate parts don't add up to the whole. A resonance here is a frequency at which one scattering channel's phase shift rises through an odd multiple of π/2, where that channel scatters as strongly as it can. It may be sharp or very broad, and is counted only if the shift goes on by at least 0.1π before it falls back. The shifts are found with the crystal's spectrum smoothed over about 0.2% of its highest frequency, so a resonance that needs a sharper feature of that spectrum, such as a flat band's edge, isn't counted. In 200 tests on coarser grids of frequencies and wavevectors, 96% gave the same result within 3%. In the others the lowest resonance moved by up to 60%, or was found on only one grid.", "The pure crystal was relaxed in each method, at 0 K and with no thermal expansion. HSE06's was relaxed in r²SCAN with the hybrid's change in the forces and stress added, as found in a supercell of 63 atoms.", "Its harmonic force constants come from moving each atom by ±0.02 Å, in r²SCAN in a supercell of 224 atoms. HSE06's and PBEsol's are those, plus the method's own difference from r²SCAN in 63 atoms. Each supercell has one k-point, away from Γ, and a cutoff of 420 eV. The dipoles' long-range part has VASP's Born charges in PBEsol, and the electronic permittivity in r²SCAN from our DFT code. It's multiplied by 1.07 in HSE06 and 0.89 in PBEsol, as fitted to their distant force constants.", "Its third- and fourth-order constants were fitted to the forces in small, randomly shaken supercells, in r²SCAN and in PBEsol. HSE06 has no fit of its own. It takes r²SCAN's, with the third order multiplied by 0.97, the ratio of the two methods' cubic forces in one shaken supercell.", "The conductivity is the lattice's alone, with three-phonon, four-phonon and natural isotope scattering, and is a mean over directions unless one is named. Relaxation times were summed over a mesh of 4,761 wavevectors, except in the three lowest branches, which our own script summed over 6,000 distinct ones that crowd towards Γ. There the three- and four-phonon rates are interpolated, with the three-phonon ones near Γ calculated on meshes two and four times as fine. For longer waves than were calculated, both are taken to fall as the square of the frequency. What the full solution of the Boltzmann equation adds to the relaxation times' result was taken from a mesh of 729 wavevectors, and the tunnelling between branches was added."], "known_error": "This method missed our pass mark against measurements at 300 K. For 11 impurities that give few free carriers, r²SCAN's added thermal resistivity is typically off by a factor of 1.6, either way, where the mark was 1.5. The worst three are off by 2.5 to 3, and the conductivity itself typically by 22%. Of 21 pairs of their samples that differ clearly, 15 are in the right order. A twelfth impurity gave no result. No oxide is in that check. It's much worse for dopants that give free carriers. For five in Si, 3C-SiC and GaN, the measured added resistivity is typically four times r²SCAN's, and can be far more, probably because the carriers' own scattering is left out. So these values aren't those of a crystal with that many free carriers. The change in the force constants is cut off beyond the nearest atoms, in every method alike. Against r²SCAN's own forces for a frozen sound wave, on ten dopants, that put the bonds' part of the scattering off by about 10% in the middle of the acoustic band, and by a typical factor of 1.5 (2.7 at worst) at the lowest frequencies tested, either way. Against published calculations of 12 defects, r²SCAN's added resistivity is within 40% for nine. For three shallow dopants it's about two to four times smaller than theirs, which we haven't explained."}, "results": {"r²SCAN": {"mean_conductivity_at_300_K_without_free_carriers_W_per_m_K": {"pure": 24.6, "1e17 per cm³": 24.6, "1e18 per cm³": 24.2, "1e19 per cm³": 21.7, "1e20 per cm³": 14.8, "1e21 per cm³": 6.72}, "defects_per_cm3_that_lower_it_by": {"a tenth": 8e+18, "half": 1.9e+20}, "with_1e20_defects_per_cm3": {"fall_at_300_K_percent": 40, "added_thermal_resistivity_at_300_K_m_K_per_kW": 27, "conductivity_at_300_K_with_part_of_the_scattering_W_per_m_K": {"the change of mass alone": 21.2, "the change of the bonds alone": 16.4}, "other_conductivities_W_per_m_K": {"across c, at 300 K": {"pure": 27.8, "with_defects": 16.5}, "along c, at 300 K": {"pure": 18.2, "with_defects": 11.3}, "at 200 K": {"pure": 43.5, "with_defects": 21.7}, "at 400 K": {"pure": 17.2, "with_defects": 11.4}, "at 600 K": {"pure": 10.6, "with_defects": 7.84}, "with boundaries that limit free paths to 20 nm, at 300 K": {"pure": 5.76, "with_defects": 4.61}, "with boundaries that limit free paths to 100 nm, at 300 K": {"pure": 10.4, "with_defects": 6.86}, "with boundaries that limit free paths to 1000 nm, at 300 K": {"pure": 17.0, "with_defects": 9.48}}, "below_which_half_of_the_heat_is_carried_by_relaxation_times_at_300_K": {"frequency_THz": {"pure": 1.7}, "free_path_nm": {"pure": 180}}, "mean_scattering_rates_of_phonons_at_300_K_per_ns": {"0.5 THz": {"by_the_defects": 0.3, "by_their_mass_alone": 0.0073, "by_their_bonds_alone": 0.27, "in_the_pure_crystal": 1.8}, "1 THz": {"by_the_defects": 8.1, "by_their_mass_alone": 0.15, "by_their_bonds_alone": 5.0, "in_the_pure_crystal": 8.0}, "1.5 THz": {"by_the_defects": 160, "by_their_mass_alone": 1.2, "by_their_bonds_alone": 52, "in_the_pure_crystal": 21}, "2 THz": {"by_the_defects": 190, "by_their_mass_alone": 8.0, "by_their_bonds_alone": 120, "in_the_pure_crystal": 37}, "3 THz": {"by_the_defects": 79, "by_their_mass_alone": 39, "by_their_bonds_alone": 79, "in_the_pure_crystal": 130}, "4 THz": {"by_the_defects": 67, "by_their_mass_alone": 41, "by_their_bonds_alone": 42, "in_the_pure_crystal": 170}}}, "lowest_resonance": {"frequency_THz": 1.8}, "the_guest's_neighbours": [{"to": "1 O", "distance_Å": 2.1, "stretching_constant_eV_per_Å2": 10.2}, {"to": "3 O", "distance_Å": 2.14, "stretching_constant_eV_per_Å2": 9.7}, {"to": "1 O", "distance_Å": 2.45, "stretching_constant_eV_per_Å2": 2.6}], "Zn's_neighbours_in_the_pure_crystal": [{"to": "1 O", "distance_Å": 1.97, "stretching_constant_eV_per_Å2": 5.5}, {"to": "3 O", "distance_Å": 2.0, "stretching_constant_eV_per_Å2": 4.9}, {"to": "1 O", "distance_Å": 2.52, "stretching_constant_eV_per_Å2": -0.7}], "principal_stiffnesses_against_moving_that_atom_alone_eV_per_Å2": {"Ce": [18.4, 18.4, 24.6], "Zn in the pure crystal": [10.4, 10.4, 11.0]}}, "HSE06": {"mean_conductivity_at_300_K_without_free_carriers_W_per_m_K": {"pure": 25.5, "1e17 per cm³": 25.5, "1e18 per cm³": 25.1, "1e19 per cm³": 23.0, "1e20 per cm³": 16.2, "1e21 per cm³": 7.68}, "defects_per_cm3_that_lower_it_by": {"a tenth": 1e+19, "half": 2.4e+20}, "with_1e20_defects_per_cm3": {"fall_at_300_K_percent": 37, "added_thermal_resistivity_at_300_K_m_K_per_kW": 23, "conductivity_at_300_K_with_part_of_the_scattering_W_per_m_K": {"the change of mass alone": 21.8, "the change of the bonds alone": 18.1}, "other_conductivities_W_per_m_K": {"across c, at 300 K": {"pure": 28.7, "with_defects": 17.8}, "along c, at 300 K": {"pure": 19.1, "with_defects": 12.8}, "at 200 K": {"pure": 44.8, "with_defects": 23.9}, "at 400 K": {"pure": 17.8, "with_defects": 12.3}, "at 600 K": {"pure": 11.0, "with_defects": 8.46}, "with boundaries that limit free paths to 20 nm, at 300 K": {"pure": 5.88, "with_defects": 4.69}, "with boundaries that limit free paths to 100 nm, at 300 K": {"pure": 10.7, "with_defects": 7.1}, "with boundaries that limit free paths to 1000 nm, at 300 K": {"pure": 17.4, "with_defects": 10.1}}, "below_which_half_of_the_heat_is_carried_by_relaxation_times_at_300_K": {"frequency_THz": {"pure": 1.7}, "free_path_nm": {"pure": 180}}, "mean_scattering_rates_of_phonons_at_300_K_per_ns": {"0.5 THz": {"by_the_defects": 0.18, "by_their_mass_alone": 0.0068, "by_their_bonds_alone": 0.16, "in_the_pure_crystal": 1.7}, "1 THz": {"by_the_defects": 3.8, "by_their_mass_alone": 0.13, "by_their_bonds_alone": 2.6, "in_the_pure_crystal": 8.2}, "1.5 THz": {"by_the_defects": 63, "by_their_mass_alone": 1.0, "by_their_bonds_alone": 24, "in_the_pure_crystal": 20}, "2 THz": {"by_the_defects": 210, "by_their_mass_alone": 6.1, "by_their_bonds_alone": 52, "in_the_pure_crystal": 35}, "3 THz": {"by_the_defects": 81, "by_their_mass_alone": 35, "by_their_bonds_alone": 80, "in_the_pure_crystal": 120}, "4 THz": {"by_the_defects": 70, "by_their_mass_alone": 45, "by_their_bonds_alone": 45, "in_the_pure_crystal": 170}}}, "lowest_resonance": {"frequency_THz": 2.0}, "the_guest's_neighbours": [{"to": "1 O", "distance_Å": 2.09, "stretching_constant_eV_per_Å2": 10.2}, {"to": "1 O", "distance_Å": 2.1, "stretching_constant_eV_per_Å2": 10.8}, {"to": "2 O", "distance_Å": 2.12, "stretching_constant_eV_per_Å2": 10.1}, {"to": "1 O", "distance_Å": 2.44, "stretching_constant_eV_per_Å2": 2.4}], "Zn's_neighbours_in_the_pure_crystal": [{"to": "1 O", "distance_Å": 1.98, "stretching_constant_eV_per_Å2": 5.2}, {"to": "3 O", "distance_Å": 2.0, "stretching_constant_eV_per_Å2": 4.9}, {"to": "1 O", "distance_Å": 2.54, "stretching_constant_eV_per_Å2": -0.8}], "principal_stiffnesses_against_moving_that_atom_alone_eV_per_Å2": {"Ce": [20.2, 20.4, 25.3], "Zn in the pure crystal": [10.7, 10.7, 10.9]}}, "PBEsol": {"mean_conductivity_at_300_K_without_free_carriers_W_per_m_K": {"pure": 23.3, "1e17 per cm³": 23.3, "1e18 per cm³": 22.9, "1e19 per cm³": 20.7, "1e20 per cm³": 14.3, "1e21 per cm³": 6.64}, "defects_per_cm3_that_lower_it_by": {"a tenth": 8.6e+18, "half": 2.1e+20}, "with_1e20_defects_per_cm3": {"fall_at_300_K_percent": 39, "added_thermal_resistivity_at_300_K_m_K_per_kW": 27, "conductivity_at_300_K_with_part_of_the_scattering_W_per_m_K": {"the change of mass alone": 20.1, "the change of the bonds alone": 15.8}, "other_conductivities_W_per_m_K": {"across c, at 300 K": {"pure": 26.2, "with_defects": 15.8}, "along c, at 300 K": {"pure": 17.5, "with_defects": 11.1}, "at 200 K": {"pure": 41.0, "with_defects": 21.0}, "at 400 K": {"pure": 16.3, "with_defects": 11.0}, "at 600 K": {"pure": 10.2, "with_defects": 7.62}, "with boundaries that limit free paths to 20 nm, at 300 K": {"pure": 5.48, "with_defects": 4.4}, "with boundaries that limit free paths to 100 nm, at 300 K": {"pure": 9.81, "with_defects": 6.55}, "with boundaries that limit free paths to 1000 nm, at 300 K": {"pure": 16.0, "with_defects": 9.13}}, "below_which_half_of_the_heat_is_carried_by_relaxation_times_at_300_K": {"frequency_THz": {"pure": 1.6}, "free_path_nm": {"pure": 190}}, "mean_scattering_rates_of_phonons_at_300_K_per_ns": {"0.5 THz": {"by_the_defects": 0.28, "by_their_mass_alone": 0.008, "by_their_bonds_alone": 0.25, "in_the_pure_crystal": 1.9}, "1 THz": {"by_the_defects": 8.1, "by_their_mass_alone": 0.16, "by_their_bonds_alone": 4.9, "in_the_pure_crystal": 8.4}, "1.5 THz": {"by_the_defects": 160, "by_their_mass_alone": 1.3, "by_their_bonds_alone": 47, "in_the_pure_crystal": 22}, "2 THz": {"by_the_defects": 150, "by_their_mass_alone": 11, "by_their_bonds_alone": 120, "in_the_pure_crystal": 40}, "3 THz": {"by_the_defects": 75, "by_their_mass_alone": 47, "by_their_bonds_alone": 76, "in_the_pure_crystal": 120}, "4 THz": {"by_the_defects": 63, "by_their_mass_alone": 32, "by_their_bonds_alone": 43, "in_the_pure_crystal": 190}}}, "lowest_resonance": {"frequency_THz": 1.8}, "the_guest's_neighbours": [{"to": "1 O", "distance_Å": 2.1, "stretching_constant_eV_per_Å2": 10.2}, {"to": "1 O", "distance_Å": 2.13, "stretching_constant_eV_per_Å2": 10.0}, {"to": "2 O", "distance_Å": 2.14, "stretching_constant_eV_per_Å2": 9.4}, {"to": "1 O", "distance_Å": 2.43, "stretching_constant_eV_per_Å2": 2.7}], "Zn's_neighbours_in_the_pure_crystal": [{"to": "1 O", "distance_Å": 1.97, "stretching_constant_eV_per_Å2": 5.4}, {"to": "3 O", "distance_Å": 2.0, "stretching_constant_eV_per_Å2": 4.7}, {"to": "1 O", "distance_Å": 2.52, "stretching_constant_eV_per_Å2": -0.7}], "principal_stiffnesses_against_moving_that_atom_alone_eV_per_Å2": {"Ce": [17.8, 17.9, 23.6], "Zn in the pure crystal": [10.0, 10.0, 10.5]}}}, "agreement": "At 300 K, 1e20 of these defects per cm³ lower the mean conductivity by 40% in r²SCAN, 37% in HSE06 and 39% in PBEsol. So the methods roughly agree on the added resistivity, whose largest value is 1.20 times the smallest. Beside that of the Zn that it replaces, the guest's mean stiffness is 92% higher in r²SCAN, 104% higher in HSE06 and 95% higher in PBEsol. In every method the change of the bonds alone scatters more than that of mass. The lowest resonance is at 1.8 THz in r²SCAN, 2.0 THz in HSE06 and 1.8 THz in PBEsol.", "structure": {"host": {"cell_in_Å": {"r²SCAN": {"a": 3.317, "c": 25.809}, "HSE06": {"a": 3.313, "c": 25.837}, "PBEsol": {"a": 3.317, "c": 25.791}}, "sites_in_r²SCAN": [["Zn", "3a", 0.0, 0.0, -0.0004], ["In", "3a", 0.0, 0.0, 0.2153], ["Ga", "3a", 0.0, 0.0, 0.4313], ["O", "3a", 0.0, 0.0, 0.0973], ["O", "3a", 0.0, 0.0, 0.3548], ["O", "3a", 0.0, 0.0, 0.507], ["O", "3a", 0.0, 0.0, 0.9232]], "starting_structure": "a calculated one from the Materials Project"}, "the_guest's_place_in_r²SCAN_as_fractions_of_the_cell": [0.0, 0.0, 0.998], "nearby_atoms_in_r²SCAN_in_Å_from_the_guest_with_x_along_a_and_y_in_the_plane_of_a_and_b": [["Ce", 0.0, 0.0, 0.0], ["O", 0.0, 0.0, -2.1], ["O", -1.78, -1.03, 0.62], ["O", 0.0, 2.05, 0.62], ["O", 1.78, -1.03, 0.62], ["O", 0.0, 0.0, 2.45], ["Ga", -1.71, -0.99, 2.68], ["Ga", 0.0, 1.97, 2.68], ["Ga", 1.71, -0.99, 2.68], ["Zn", 1.71, -2.98, 0.01], ["Zn", 1.73, 2.97, 0.01], ["Zn", -1.73, 2.97, 0.01], ["Zn", 3.44, 0.01, 0.01], ["Zn", -3.44, 0.01, 0.01], ["Zn", -1.71, -2.98, 0.01]]}, "notes": {"on all the methods": ["These values are for this defect alone, spread at random, with no clusters or precipitates. The higher concentrations may be far more than the crystal can dissolve.", "A charged defect comes with free carriers or with other defects that balance its charge, and their own scattering is left out, as is any heat that carriers conduct. For a shallow dopant, the free carriers can scatter more than the dopant does.", "The charge's pull on the ions is included only within the supercell. In 16 tests in r²SCAN, carrying it on to 11 Å by Coulomb's law typically raised the added resistivity by about 10% (from −4 to +21%), so it's probably a little low here, unless other charges screen that pull. The rates at the lowest frequencies typically rose by half, and at most nearly threefold, while some others fell. In 56 more tests it moved the lowest resonance by over 10% in about a tenth, and at most by a factor of two.", "In r²SCAN the defect has less symmetry in the small supercell than in the large one. So where HSE06 and PBEsol split neighbours or stiffnesses that are alike in r²SCAN, that's probably their small supercell's doing.", "Spin–orbit coupling is left out.", "In r²SCAN, the added resistivity at 1e20 per cm³ changes by 0.11% without the finest mesh of wavevectors, by relaxation times, and by 1.2% if the second neighbours' own force constants come from the strain alone.", "The real material's atoms are disordered, which scatters phonons strongly. This ordered model conducts much better, so a defect lowers its conductivity by a larger share.", "The pure crystal's own force constants and scattering rates were calculated once beforehand, in 1,491 core-hours, which the runs below leave out.", "VASP prints its BRMIX warning once in a charged cell's first, rough run, since that starts from neutral atoms' density. That one is harmless."]}, "run_times": ["r²SCAN relaxation in VASP, 3 runs (63 atoms): 1,013 to 1,653 s each on 16 vCPUs (AMD EPYC, Intel Xeon).", "r²SCAN force constants in VASP, 2 runs (63 atoms): 6,298 to 10,241 s each on 16 vCPUs (AMD EPYC, Intel Xeon).", "the change in the force constants, and the supercell's stability, 4 runs: 2 s each on 4 vCPUs (AMD EPYC, Intel Xeon).", "r²SCAN relaxation in VASP, 3 runs (175 atoms): 2,450 to 3,966 s each on 32 vCPUs (AMD EPYC).", "r²SCAN force constants in VASP, 4 runs (175 atoms): 4,725 to 13,489 s each on 32 vCPUs (AMD EPYC, Intel Xeon).", "the change in the force constants, matched between the supercells, 3 runs: 1 to 2 s each on 4 vCPUs (Intel Xeon).", "the T-matrix, and the Boltzmann equation in phono3py, 3 runs: 173 to 378 s each on 16 vCPUs (Intel Xeon).", "the scattering's phase shifts, for any resonances, 3 runs: 67 to 101 s each on 16 vCPUs (AMD EPYC, Intel Xeon).", "HSE06 relaxation in VASP (63 atoms): 1,670 s on 16 vCPUs (AMD EPYC).", "HSE06 force constants in VASP, 5 runs (63 atoms): 2,310 to 2,810 s each on 16 vCPUs (AMD EPYC).", "PBEsol relaxation in VASP (63 atoms): 292 s on 16 vCPUs (AMD EPYC).", "PBEsol force constants in VASP (63 atoms): 1,946 s on 16 vCPUs (AMD EPYC)."]}